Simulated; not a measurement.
{"formula": "Hf3ZnAl2", "space_group": "P4/mmm", "property": "orbital make-up of the electronic states", "method": {"name": "r²SCAN, with Löwdin's projections of the states", "program": "our DFT code", "known_error": "In our tests on 61 crystals, our DFT code and VASP agreed within 0.05 eV on a centre and 1 point on a share nine times in ten, but another choice of orbitals often changes a share by 10 to 60% of itself, and typically moves a centre by 0.1 eV, or by 0.3 for an early metal's d and 0.7 for a metal's p."}, "notes": ["Our DFT code projects the states on free atoms' orbitals, made orthogonal by Löwdin's method, and our own script averages over energy, so counts and shares are approximate.", "A shell's centre is the mean energy of the middle 80% of its filled states, over all its element's atoms, and its marks are the means around their 10% and 90% points. Its count includes its share of the bonds, so a formally empty shell has one too.", "In our tests against measurement (in arXiv:1505.05245 and arXiv:2007.11150), r²SCAN put the d states of Zn and Cd 1.6 to 3.2 eV too high.", "Energies are from the Fermi level, and states are counted down to −17 eV. A shell may have gaps between its marks, so its centre is a mean and needn't be a level. Weight in a distant band can pull a mark far out, and the centre too.", "Densities of states are of both spins, and are converged to about 5%, except beside narrow peaks and in dips. Those at the Fermi level are averaged over about 0.1 eV, so beside a steep edge they take in its tail.", "The rest of the states lies in shells that aren't named, such as most elements' outer s, or in no orbital, as between the atoms. Most metals' empty p shells aren't projected on, so their neighbours' counts and shares take in part of that weight.", "These states are calculated without spin–orbit coupling, which would split Hf 5d."], "structure": {"cell": {"a": 3.005, "c": 12.147}, "sites": [["Hf", "1a", 0, 0, 0], ["Hf", "2g", 0, 0, 0.3386], ["Zn", "1d", 0.5, 0.5, 0.5], ["Al", "2h", 0.5, 0.5, 0.1701]], "relaxed_in": "r²SCAN", "starting_structure": "a calculated one from the Alexandria database"}, "values": {"filled_shells": {"Hf 5d": {"electrons_per_atom": 3.3, "centre_eV": -1.99, "lower_mark_eV": -5.2, "upper_mark_eV": -0.3}, "Zn 3d": {"electrons_per_atom": 9.9, "centre_eV": -7.38, "lower_mark_eV": -7.6, "upper_mark_eV": -7.1}, "Al 3p": {"electrons_per_atom": 2.3, "centre_eV": -3.07, "lower_mark_eV": -6.6, "upper_mark_eV": -0.9}}, "states_at_the_fermi_level_per_eV_per_atom": 0.82, "mean_states_per_eV_per_atom_in_ranges_from_the_fermi_level": {"−1.5 to 0 eV": 0.67, "−0.3 to 0 eV": 0.7, "0 to 0.3 eV": 0.74, "0 to 1.5 eV": 0.51}, "shares_at_the_fermi_level_percent": {"Hf 5d": 76, "Al 3p": 11, "Zn 3d": 1, "the rest": 12}, "states_at_the_fermi_level_per_eV_per_atom_of_its_element": {"Hf 5d": 1.25, "Zn 3d": 0.028, "Al 3p": 0.27}}, "ground_state": {"method": "r²SCAN", "program": "our DFT code", "energy_above_hull_meV_per_atom": 94, "magnetic_order": "none"}, "notes_on_the_results": {"notes": ["Within 1.5 eV of the Fermi level the density of states, per eV and atom and averaged over about 0.1 eV, is highest (0.83) at +0.05 eV. Within 1.5 eV of the Fermi level it is lowest (0.32) at +1.05 eV."]}, "run_times": {"this_property": ["Our DFT code, r²SCAN single point with density of states (6 atoms, 432 k-points, 2,904-point k-mesh for the density of states): 54 s on 4 vCPUs (Intel Xeon)."]}}